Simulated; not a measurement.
{"formula": "Li2Mn3GeO8", "space_group": "C2/m", "property": "effective masses", "method": {"name": "r²SCAN+U without spin–orbit coupling or phonons, as the bare bands' conductivity masses, averaged over each edge's carriers at 300 K", "program": "The DFT code and BoltzTraP2 26.3.1", "known_error": "We have no test on magnets, whose masses depend strongly on the functional and the U."}, "notes": ["A carrier's mass is the harmonic mean over directions.", "The distance to the next band is the least at one k-point, among the states within 0.1 eV of the edge.", "The masses are averaged over magnetic domains.", "A density-of-states mass is that of one band with both spins which would hold as many carriers.", "The moments are held in their order, which a real crystal may have lost at 300 K. Another order, even of nearly the same energy, can halve or double a heavy mass.", "These masses can depend strongly on the U, and with the same U two codes differed by a quarter in one of our tests. Real carriers in such a crystal may hop as small polarons, which are left out.", "Coordinates of k are in the reciprocal axes of the conventional cell.", "The remaining notes are on the crystal's structure and ground state.", "In our tests on oxides, the gap in r²SCAN with a U missed measured ones by 0.5 eV on average, and was about as often too wide as too narrow.", "r²SCAN+U can choose the wrong magnetic order, or give one to a crystal that really has none."], "caution": "Some of these results are doubtful; see the notes after them.", "structure": {"cell": {"a": 10.373, "b": 5.732, "c": 5.674, "beta": 122.9}, "sites": [["Li", "4i", 0.3637, 0, 0.615], ["Mn", "2a", 0, 0, 0], ["Mn", "4e", 0.25, 0.25, 0], ["Ge", "2c", 0, 0, 0.5], ["O", "4i", 0.222, 0, 0.1987], ["O", "4i", 0.223, 0, 0.7458], ["O", "8j", 0.0021, 0.2205, 0.2544]], "relaxed_in": "r²SCAN+U (U = 1.7 eV on Mn)", "starting_structure": "a guess, made by putting other elements into another crystal's structure, and relaxing or resizing it with learned potentials"}, "values": {"electron_mass_mₑ": 1.1, "electron_masses_by_direction_mₑ": {"at 14° from [10−1]": 0.79, "at 23° from [101]": 1.3, "along b": 1.5}, "electron_density_of_states_mass_mₑ": 0.91, "effective_density_of_conduction_states_at_300_K_per_cm3": 2.2e+19, "conduction_bottom_at": "zone-boundary point k = (0.5, 0.5, −0.5)", "distance_to_the_next_conduction_band_of_its_spin_eV": 0.45, "distance_to_the_conduction_bottom_of_the_other_spin_eV": 0.42, "hole_mass_mₑ": 2.4, "hole_masses_by_direction_mₑ": {"normal to the bc plane": 1.6, "along b": 2.7, "along c": 4.5}, "hole_density_of_states_mass_mₑ": 4.2, "effective_density_of_valence_states_at_300_K_per_cm3": 2.2e+20, "valence_top_at": "near k = (0.37, 0.37, −0.03)", "distance_to_the_next_valence_band_of_its_spin_eV": 1.63, "distance_to_the_valence_top_of_the_other_spin_eV": 0.03}, "ground_state": {"method": "r²SCAN+U", "program": "dft", "energy_above_hull_meV_per_atom": 3, "magnetic_order": "ferrimagnetic", "kind_of_order_is_decided_in_this_method": false}, "notes_on_the_results": {"notes": ["HSE06 puts the valence top at zone-boundary point k = (0.5, 0.5, 0), so the holes' masses may differ from these.", "The gap of these bands, 0.89 eV, is well under HSE06's, 2.13, but HSE06 can overstate the gaps of such compounds, so either may be the nearer.", "The remaining notes are on the crystal's structure and ground state.", "The magnetic order is undecided, since the lowest states are too close to rank with confidence.", "The gap depends on the order: in r²SCAN+U and on the same k-points, another state, with opposed spins and no net moment, has a gap that is 0.35 eV wider.", "In its magnetic order, a distortion strains the crystal by up to 0.4%, which is averaged out in the structure that is given."]}, "run_times": {"this_property": ["r²SCAN+U single point with band energies, 6 runs (14 atoms, 320 k-points, spin-polarised): from 25 s (bands at 1 k-point) to 50 s (bands at 262 k-points) on 16 vCPUs (Intel Xeon), summing to 3.8 min.", "BoltzTraP2, band interpolation and Boltzmann transport (14 atoms, 5 bands, 725 irreducible k-points): 15 s on 4 vCPUs (AMD EPYC).", "Together these used 62 vCPU-minutes."]}}